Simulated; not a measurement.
{"formula": "Ni15Ti4O24", "space_group": "P-3m1", "property": "phonon spectrum", "method": {"name": "harmonic phonons by finite displacements in r²SCAN+U", "program": "The DFT code for the forces and phonopy 4.13 for the interpolation, with our own scripts for the force constants and sums", "known_error": "In our tests of r²SCAN on magnetic insulators, mostly with a U, the highest optical frequency at Γ, without any longitudinal shift, was typically 1% from the measured one and at worst 35% (17 crystals), and the entropy, which lacks the spins' part, up to 22% too low (4)."}, "notes": ["The force constants are from frozen waves at 4 distinct wavevectors, on a superlattice that is at least 11 Å across.", "The LO–TO splitting is from Born charges and ε∞ found by perturbation theory with PBEsol+U, on the crystal as relaxed in PBEsol+U, with a U of 6.2 eV on Ni, so the longitudinal modes and the highest frequency are less sure than the rest.", "The sums over the modes are given whether or not the crystal survives to each temperature, and leave out anharmonicity, thermal expansion and the spins' part.", "The forces are those of its calculated ferrimagnetic order at 0 K.", "An instability between the calculated wavevectors could be missed, as could a weak one to a uniform strain.", "The Debye temperature is that of a Debye spectrum with the same mean frequency, and can lie far from the usual one, which rests on the sound waves.", "The dispersion's lines are in the reciprocal axes of the conventional cell, and run from Γ up to the wave that doubles the primitive cell. A point with * is interpolated, which is least sure for the lowest branches, and can make a real mode imaginary. At ζ = 0 the longitudinal modes have their shift for that direction. Only the lowest and the highest modes are listed, and … stands for the rest.", "The remaining notes are on the crystal's structure and ground state.", "In our tests on oxides of divalent Mn or Ni, the gap in r²SCAN with a U was mostly too narrow, by up to 1.8 eV.", "r²SCAN+U can choose the wrong magnetic order, or give one to a crystal that really has none."], "structure": {"cell": {"a": 5.904, "c": 14.375}, "sites": [["Ni", "1a", 0, 0, 0], ["Ni", "2d", "1/3", "2/3", 0.3324], ["Ni", "3e", 0.5, 0, 0], ["Ni", "3f", 0.5, 0, 0.5], ["Ni", "6i", 0.1648, 0.8352, 0.1665], ["Ti", "2c", 0, 0, 0.3759], ["Ti", "2d", "1/3", "2/3", 0.7117], ["O", "2c", 0, 0, 0.2483], ["O", "2d", "1/3", "2/3", 0.0831], ["O", "2d", "1/3", "2/3", 0.5832], ["O", "6i", 0.1503, 0.8497, 0.9252], ["O", "6i", 0.1703, 0.8297, 0.4174], ["O", "6i", 0.4965, 0.5035, 0.247]], "relaxed_in": "r²SCAN+U (U = 2.4 eV on Ni and 1.4 eV on Ti)", "starting_structure": "a calculated one from the Materials Project"}, "values": {"has_imaginary_modes": false, "highest_frequency_cm-1": 793, "optical_frequencies_at_gamma_cm-1": [81, 81, 93, 93, 149, 149, 151, 154, 155, 160, 160, 163, 165, 165, 170, 189, 189, 195, 195, 202, 202, 203, 203, 204, 208, 210, 211, 211, 213, 215, 215, 218, 218, 232, 234, 234, 242, 248, 248, 256, 287, 287, 290, 290, 294, 300, 301, 301, 309, 310, 310, 312, 314, 317, 317, 323, 323, 327, 336, 339, 339, 340, 342, 344, 344, 352, 352, 356, 356, 368, 368, 373, 375, 375, 378, 380, 382, 382, 395, 398, 398, 416, 420, 420, 448, 450, 450, 454, 454, 456, 456, 458, 481, 482, 482, 484, 484, 486, 499, 508, 508, 508, 508, 548, 548, 561, 576, 581, 581, 596, 622, 622, 636, 636, 638, 638, 638, 638, 638, 652, 703, 731, 736, 760, 766, 792], "frequencies_at_zone_boundary_cm-1": {"A": [41, 41, 48, 48, 81, 86, 125, 125, 126, 126, 152, 158, 162, 165, 165, 166, 166, 192, 192, 192, 192, 201, 201, 204, 205, 205, 207, 208, 209, 209, 210, 216, 218, 218, 219, 219, 230, 230, 234, 234, 252, 252, 254, 277, 282, 282, 293, 293, 300, 300, 306, 312, 314, 314, 316, 316, 320, 325, 327, 327, 329, 331, 331, 332, 336, 345, 345, 351, 351, 358, 359, 359, 361, 370, 370, 374, 374, 381, 382, 382, 396, 397, 397, 408, 410, 421, 421, 445, 445, 455, 455, 457, 458, 466, 466, 472, 472, 484, 486, 488, 488, 508, 508, 508, 508, 513, 548, 548, 562, 576, 581, 581, 622, 622, 636, 636, 637, 638, 638, 638, 638, 639, 653, 731, 735, 757, 766, 791, 792], "L": [113, 114, 121, 123, 125, 128, 132, 136, 143, 149, 160, 163, 165, 166, 171, 171, 185, 188, 189, 196, 198, 199, 200, 201, 202, 204, 204, 205, 206, 210, 214, 222, 228, 228, 230, 232, 237, 239, 241, 248, 256, 262, 264, 270, 270, 277, 282, 283, 285, 291, 294, 299, 305, 306, 308, 309, 316, 317, 325, 329, 332, 345, 347, 350, 353, 356, 359, 365, 366, 367, 368, 370, 371, 373, 378, 379, 391, 392, 398, 401, 401, 405, 410, 416, 417, 422, 424, 425, 431, 438, 441, 441, 444, 446, 447, 458, 460, 467, 475, 476, 482, 500, 501, 508, 514, 517, 520, 530, 542, 574, 582, 583, 612, 616, 619, 626, 636, 644, 651, 653, 668, 705, 723, 726, 733, 742, 751, 754, 784], "M": [113, 115, 121, 122, 127, 130, 136, 138, 143, 145, 146, 157, 160, 170, 182, 185, 188, 188, 189, 193, 195, 198, 201, 201, 202, 203, 203, 205, 206, 207, 213, 220, 222, 224, 231, 236, 237, 243, 248, 253, 254, 260, 262, 265, 269, 274, 277, 286, 291, 294, 295, 296, 300, 309, 310, 313, 313, 316, 324, 329, 334, 343, 348, 350, 355, 356, 359, 365, 366, 367, 368, 369, 370, 375, 375, 381, 386, 394, 397, 401, 402, 411, 411, 414, 420, 420, 424, 427, 430, 434, 441, 441, 445, 446, 449, 454, 454, 468, 475, 480, 488, 496, 508, 508, 514, 517, 520, 530, 542, 574, 579, 583, 610, 619, 620, 622, 636, 643, 651, 651, 668, 708, 722, 726, 733, 742, 751, 754, 783]}, "dispersion_cm-1": {"(ζ, 0, 0)": {"ζ = 0": [0, 0, 0, 81, 81, 93, 93, 149, 149, 151, 154, 155, 160, 160, 163, 165, 165, 170, 189, 189, 195, 195, 202, "…", 736, 745, 760, 766, 792], "ζ = 1/4*": [62, 62, 101, 104, 110, 111, 118, 148, 152, 155, 156, 164, 165, 166, 174, "…", 734, 743, 753, 760, 782], "ζ = 1/2": [113, 115, 121, 122, 127, 130, 136, 138, 143, 145, 146, 157, 160, 170, 182, "…", 733, 742, 751, 754, 783]}, "(ζ, ζ, 0)": {"ζ = 0": [0, 0, 0, 81, 81, 93, 93, 149, 149, 151, 154, 155, 160, 160, 163, 165, 165, 170, 189, 189, 195, 195, 202, "…", 736, 745, 760, 766, 792], "ζ = 1/3*": [127, 127, 127, 137, 137, 138, 143, 143, 156, 160, 160, 161, 161, 164, 168, 168, 173, 173, 176, 190, 190, 192, "…", 711, 711, 728, 734, 734, 744, 769, 769], "ζ = 1/2": [113, 115, 121, 122, 127, 130, 136, 138, 143, 145, 146, 157, 160, 170, 182, "…", 733, 742, 751, 754, 783]}, "(0, 0, ζ)": {"ζ = 0": [0, 0, 0, 81, 81, 93, 93, 149, 149, 151, 154, 155, 160, 160, 163, 165, 165, 170, 189, 189, 195, 195, 202, 202, 203, 203, "…", 735, 757, 766, 785, 792], "ζ = 1/4*": [22, 22, 42, 66, 66, 108, 108, 122, 141, 141, 152, 156, 163, 163, 163, 165, 165, 190, 190, 191, 194, 194, 201, 201, "…", 735, 757, 766, 787, 793], "ζ = 1/2": [41, 41, 48, 48, 81, 86, 125, 125, 126, 126, 152, 158, 162, 165, 165, 166, 166, 192, 192, 192, 192, 201, 201, 204, "…", 735, 757, 766, 791, 792]}}, "density_of_states": {"bin_width_cm-1": 40, "percent_of_modes": [0, 1, 2, 6, 10, 10, 6, 9, 9, 9, 7, 7, 5, 3, 2, 5, 2, 1, 4, 1]}, "mean_frequency_cm-1": 366, "mean_frequency_by_element_cm-1": {"Ni": 239, "Ti": 364, "O": 445}, "debye_temperature_of_the_mean_frequency_K": 702, "widest_gap_cm-1": 12, "branch_groups": [{"branches": 109, "range_cm-1": [0, 562], "kinetic_energy_percent": {"O": 52, "Ni": 40}}, {"branches": 20, "range_cm-1": [574, 793], "kinetic_energy_percent": {"O": 76, "Ti": 18}}], "zero_point_energy_meV_per_atom": 68.1, "vibrational_free_energy_meV_per_atom": {"50 K": 68, "100 K": 67, "200 K": 60, "298 K": 46, "600 K": -33, "1000 K": -193}, "vibrational_entropy_J_per_K_mol_atoms": {"50 K": 0.5, "100 K": 3.0, "200 K": 10.4, "298 K": 17.2, "600 K": 32.1, "1000 K": 44.3}, "isochoric_heat_capacity_J_per_K_mol_atoms": {"50 K": 1.5, "100 K": 6.5, "200 K": 14.8, "298 K": 19.0, "600 K": 23.1, "1000 K": 24.3}, "isochoric_specific_heat_at_298_K_J_per_g_K": 0.562, "mean_on_site_force_constant_N_per_m": {"Ni": 233, "Ti": 497, "O": 208}, "rms_displacement_along_one_axis_at_298_K_Å": {"Ni": 0.062, "Ti": 0.059, "O": 0.071}, "rms_displacement_along_one_axis_at_0_K_Å": {"Ni": 0.038, "Ti": 0.037, "O": 0.053}, "rms_displacement_by_axis_at_298_K_Å": {"Ni": {"c": 0.063, "perpendicular to c": 0.062}, "Ti": {"c": 0.06, "perpendicular to c": 0.059}, "O": {"c": 0.072, "perpendicular to c": 0.071}}}, "ground_state": {"method": "r²SCAN+U", "program": "dft", "energy_above_hull_meV_per_atom": 0, "magnetic_order": "ferrimagnetic"}, "notes_on_the_results": {"notes": ["The optical frequencies at Γ are without the shift of the longitudinal modes, which takes none above the highest.", "The zone's boundary is listed only where a wave doubles the cell. The softest mode there has 68% of its kinetic energy on Ni and 25% on O, and moves the atoms mostly perpendicular to c."]}, "run_times": {"this_property": ["r²SCAN+U single point, 66 runs (spin-polarised): from 4 s (43 atoms, 72 k-points) to 13 s (86 atoms, 36 k-points) on one H100 GPU, summing to 11 min.", "r²SCAN+U single point, 67 runs (spin-polarised): from 74 s (43 atoms, 72 k-points) to 19 min (86 atoms, 36 k-points) on 16 vCPUs, summing to 6.2 h.", "PBEsol+U single point, 2 runs (43 atoms, spin-polarised): 30 s (36 k-points) and 80 s (144 k-points) on 4 vCPUs (Intel Xeon 6975P-C).", "PBEsol+U relaxation (43 atoms, 36 k-points, spin-polarised, 5 steps): 41 s on 4 vCPUs (AMD EPYC 9R45).", "PBEsol+U single point with band energies (43 atoms, 144 k-points, bands at 33 k-points, spin-polarised): 4 s on one H100 GPU.", "PBEsol+U single point with band energies (43 atoms, 144 k-points, bands at 32 k-points, spin-polarised): 66 s on 16 vCPUs (AMD EPYC).", "PBEsol+U DFPT permittivity and Born charges with their ground state (43 atoms, 50 k-points, 72-point k-mesh for the field's response in a reduced basis, spin-polarised): 12 min on 32 vCPUs (AMD EPYC).", "phonopy, phonon spectrum and thermal properties from given force constants (43 atoms): 37 s on 4 vCPUs (Intel Xeon).", "phonopy, phonon density of states from given force constants (43 atoms): 13 s on 4 vCPUs (Intel Xeon).", "phonopy, phonon dispersion from given force constants (43 atoms): 2 s on 4 vCPUs (Intel Xeon).", "Together these used 106 vCPU-hours and 11 min of an H100."]}}